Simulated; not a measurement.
{"formula": "Mn5Sb4", "space_group": "P-6m2", "property": "plasma frequency and Fermi velocity", "method": {"name": "r²SCAN", "program": "The DFT code and BoltzTraP2 26.3.1", "known_error": "In our tests on 28 metals, its plasma frequencies missed the measured ones by 13% in the median and were mostly too high, most of all in the magnets Fe and FeSn, at 1.7 and 2.6 times the measured."}, "notes": ["BoltzTraP2 interpolated the bands from 240 irreducible k-points. The sums over the Fermi surface are at 300 K, without spin–orbit coupling. The plasma frequency is Drude's, unscreened. All electrons are taken to have one mean free path λ, which isn't calculated. Correlations that make electrons heavier are left out.", "These are the figures of the magnetic order that is given, and can change much with that order.", "The remaining notes are on the crystal's structure and ground state.", "r²SCAN can give a metal moments that are too large, or that the real one lacks, and can choose the wrong order.", "r²SCAN's large moments on Mn made several metals' volumes over 5% too large in our tests."], "caution": "The crystal's structure or ground state is in some doubt; see the notes after the results.", "structure": {"cell": {"a": 4.369, "c": 11.258}, "sites": [["Mn", "1a", 0, 0, 0], ["Mn", "2h", "1/3", "2/3", 0.1193], ["Mn", "2h", "1/3", "2/3", 0.3734], ["Sb", "1e", "2/3", "1/3", 0], ["Sb", "1f", "2/3", "1/3", 0.5], ["Sb", "2g", 0, 0, 0.2483]], "relaxed_in": "r²SCAN", "starting_structure": "a calculated one from the Alexandria database"}, "values": {"plasma_frequency_eV": 3.63, "rms_fermi_velocity_1e5_m_per_s": 4.13, "resistivity_times_mean_free_path_1e-16_ohm_m2": 19.6, "lowest_plasma_frequency_eV": 3.17, "highest_plasma_frequency_eV": 3.83, "resistivity_times_mean_free_path_along_best_axis_1e-16_ohm_m2": 17.2, "resistivity_times_mean_free_path_along_worst_axis_1e-16_ohm_m2": 26.9, "spin_polarisation_of_current_percent": 74}, "ground_state": {"method": "r²SCAN", "program": "dft", "energy_above_hull_meV_per_atom": 102, "magnetic_order": "ferromagnetic", "kind_of_order_is_decided_in_this_method": false}, "notes_on_the_results": {"notes": ["The plasma frequency is 3.83 eV in the ab plane and 3.17 along c, with a root mean square of 3.63.", "The resistivity times λ is 17.2 × 10⁻¹⁶ Ω m² in the ab plane and 26.9 along c, with a harmonic mean of 19.6.", "The mean plasma frequency is 3.38 eV for the majority spin and 1.31 eV for the minority spin, which add in squares. In these sums the two spins have 0.21 and 0.40 states per eV and atom, with root-mean-square velocities of 6.52 and 1.85 × 10⁵ m/s. With one relaxation time, the current's spin polarisation is 74%, in favour of the majority spin.", "The remaining notes are on the crystal's structure and ground state.", "Another structure of this formula, one built by analogy with a form of V₅Sb₄, in space group I4/m, lies 30 meV per atom below the crystal.", "The magnetic order is undecided, since the lowest states are too close to rank with confidence."]}, "run_times": {"this_property": ["r²SCAN single point with band energies, 5 runs (9 atoms, 864 k-points, spin-polarised): from 20 s (bands at 48 k-points) to 1.9 min (bands at 320 k-points) on 16 vCPUs, summing to 4.6 min.", "BoltzTraP2, band interpolation and Boltzmann transport, 3 runs (9 atoms, 14 bands): from 11 s (108 irreducible k-points) to 12 s (48 irreducible k-points) on 4 vCPUs (AMD EPYC), summing to 34 s.", "Together these used 76 vCPU-minutes."]}}